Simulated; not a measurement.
{"formula": "SnB5O7F3", "space_group": "Cmc2_1", "property": "Pockels effect", "method": {"name": "r²SCAN perturbation theory for χ⁽²⁾, the Raman tensors, the Born charges and the vibrations at Γ, in a clamped cell at 0 K and at low optical frequency", "program": "The DFT code, with our own scripts for combining those by Veithen, Gonze and Ghosez's formula", "known_error": "The error of these figures isn't known, since our tests against measurement counted no such run."}, "notes": ["Where a cation has a lone pair, as Pb, Bi and Sn can, r²SCAN can greatly overstate the polar distortion, as it did in PbTiO₃ and Sn₂P₂S₆.", "The values leave out spin–orbit coupling.", "The remaining notes are on the crystal's structure and ground state.", "The gap in r²SCAN is typically 20 to 30% too narrow, by our tests.", "With spin–orbit coupling a gap in r²SCAN is usually too narrow, so it needn't be nearer the real one than the gap without."], "structure": {"cell": {"a": 9.973, "b": 8.668, "c": 8.098}, "sites": [["Sn", "4a", 0, 0.2233, 0], ["B", "4a", 0, 0.1804, 0.3765], ["B", "8b", 0.136, 0.359, 0.5698], ["B", "8b", 0.2347, 0.2423, 0.312], ["O", "4a", 0, 0.3157, 0.4905], ["O", "8b", 0.1146, 0.1769, 0.2684], ["O", "8b", 0.1515, 0.2759, 0.7227], ["O", "8b", 0.2436, 0.3249, 0.4549], ["F", "4a", 0, 0.0459, 0.4816], ["F", "8b", 0.134, 0.4811, 0.099]], "relaxed_in": "r²SCAN", "starting_structure": "a guess, made by putting other elements into another crystal's structure, and relaxing or resizing it with learned potentials"}, "values": {"largest_r_pm_per_V": null, "largest_n3r_pm_per_V": null, "largest_n3r_over_the_permittivity_along_the_field_pm_per_V": null}, "ground_state": {"method": "r²SCAN", "program": "dft", "energy_above_hull_meV_per_atom": 0, "magnetic_order": "none"}, "notes_on_the_results": {"notes": ["This run failed a check, so its figures are only in these notes, as calculated, and aren't given as values. The clamped permittivity, which follows the same vibrations, rests on a polar vibration so soft, at 41 cm⁻¹, that a small error in the forces would change it by more than a fifth. That vibration's kinetic energy is 34% Sn, 30% O, 26% F and 11% B. The polar vibrations' springs are so weak, above all that of the one at 41 cm⁻¹, that an error of 0.06 eV/Å² in the force constants could change the result by more than a quarter.", "The electrons' response keeps r²SCAN's own gap, which is about 5.4 eV on its k-mesh, though a mesh can miss the band edges. The cell is clamped, as above its acoustic resonances, so the part that a piezoelectric strain adds is left out.", "r in pm/V, with its electrons' and its ions' parts in brackets, and x, y and z along a, b and c: r₅₁ = +11.3 (+1.08, +10.2), r₁₃ = +4.84 (+1.05, +3.79), r₃₃ = +1.63 (−0.37, +2.00), r₂₃ = +0.34 (−0.46, +0.80), r₄₂ = −0.06 (−0.40, +0.33), and symmetry gives the rest.", "The largest coefficient for any polarisation of the light and direction of the field is 11.8 pm/V, for light polarised at θ = 46° from z and φ = 0° from x, and a field at θ = 74° from z and φ = 0° from x. The clamped permittivity along that field is 38.0.", "Of that coefficient, taken as positive, the electrons give +1.14 pm/V and the ions +10.6. The ions' largest parts come from the vibrations at 41 cm⁻¹ (+8.23 pm/V, with its kinetic energy 34% on Sn, 30% on O, 26% on F and 11% on B) and 88 cm⁻¹ (+1.36 pm/V, with 35% on F, 28% on Sn and 27% on O). An assumed error of 0.06 eV/Å² in the force constants could change the largest r by about 3.77 pm/V.", "The electrons' refractive index n at low frequency is 1.712 for light polarised along a, 1.571 along b and 1.686 along c. A field E changes the refractive index n by −n³rE/2.", "The product n³r reaches 57.8 pm/V, for about the same light and field as r.", "The ratio of n³r to the clamped permittivity along the field reaches 2.14 pm/V, for light polarised at θ = 53° from z and φ = 0° from x, and a field at θ = 43° from z and φ = −55° from x. There n is 1.703, the clamped permittivity is 15.9, and r is 6.92 pm/V, of which the electrons give +0.80 pm/V and the ions +6.11. The ions' largest parts come from the vibrations at 41 cm⁻¹ (+3.18 pm/V, with its kinetic energy 34% on Sn, 30% on O, 26% on F and 11% on B) and 80 cm⁻¹ (+1.23 pm/V, with 40% on Sn, 34% on F and 19% on O). An assumed error of 0.06 eV/Å² in the force constants could change the r in the largest n³r over the permittivity by about 1.66 pm/V."]}, "run_times": {"this_property": ["r²SCAN DFPT Raman tensors and χ⁽²⁾ with their ground state (32 atoms, 18 k-points, 48-point k-mesh for the density and further k-points of its own for the field's response): 2.4 min on 16 vCPUs (Intel Xeon).", "r²SCAN DFPT Γ-point phonons, permittivity and Born charges with their ground state (32 atoms, 32 k-points, further k-points of its own for the field's response): 89 s on 16 vCPUs (Intel Xeon).", "Together these used 62 vCPU-minutes."]}}